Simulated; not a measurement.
{"formula": "Sr4AsPBr2", "space_group": "P2/m", "property": "lattice thermal conductivity", "of": {"temperature_K": 600}, "method": {"name": "the phonons' Boltzmann equation with three-phonon, four-phonon and isotope scattering, and wave-like tunnelling between branches, on forces from r²SCAN+rVV10", "program": "The DFT code, phono3py 4.13 and FourPhonon 1.3, with our own scripts for the force constants", "known_error": "In our test of r²SCAN near 300 K on 7 crystals with such strongly damped phonons, it was typically a factor of 1.4 from the measured value, and mostly too low."}, "notes": ["As and P are ordered here on sites with like surroundings, over which a real sample may mix them at random. The conductivity is the ordered model's. Scattering by disorder is left out, so the disordered alloy's may be several times lower, above all where it mixes unlike masses.", "The conductivity is a mean over directions, for the perfect lattice as it is at 0 K, whether or not that survives to this temperature.", "The force constants were fitted to the forces in 178 randomly displaced supercells, with Born charges found by perturbation theory with r²SCAN.", "The strongest bonds set the cubic forces' share, which says little of a loosely held atom.", "The carriers' medians are weighted by the heat that each mode carries, and that of the free path needn't be the product of the other two. These medians follow whichever modes still carry the heat, so more scattering can raise them.", "Branches are counted from the lowest at each wavevector.", "The phonons' mesh has 1,377 wavevectors, and a listed mode's share of the heat is that of all its equivalent wavevectors together. The modes nearest Γ also stand for the longer waves that the mesh misses, so their shares, and those of the lowest frequencies, depend on the mesh. The four-phonon rates are sampled at random, so the lifetime and share of a mode that is scattered mostly that way can be far off.", "Tunnelling between branches is in the conductivity, and is left out of the shares of the heat and of the medians.", "An element's sites are numbered in the order in which the structure lists them.", "Wavevectors q are in the reciprocal axes of the conventional cell.", "The remaining notes are on the crystal's structure and ground state.", "The gap in r²SCAN+rVV10 is typically 20 to 30% too narrow, by our tests."], "caution": "Some of these results are doubtful; see the notes after them.", "structure": {"cell": {"a": 7.774, "b": 4.487, "c": 7.767, "beta": 109.49}, "sites": [["Sr", "2m", 0.266, 0, 0.7881], ["Sr", "2n", 0.2412, 0.5, 0.2132], ["As", "1a", 0, 0, 0], ["P", "1e", 0.5, 0.5, 0], ["Br", "1f", 0, 0.5, 0.5], ["Br", "1g", 0.5, 0, 0.5]], "relaxed_in": "r²SCAN+rVV10", "starting_structure": "a calculated one from the Alexandria database"}, "values": {"conductivity_W_per_m_K": 0.95, "conductivity_by_axis_W_per_m_K": {"a": 1.1, "b": 1.1, "c": 0.73}, "principal_conductivities_W_per_m_K": [0.66, 1.1, 1.1], "isotopically_pure_conductivity_W_per_m_K": 0.95, "conductivity_in_100_nm_grains_W_per_m_K": 0.84, "conductivity_by_axis_within_one_100_nm_grain_W_per_m_K": {"a": 0.93, "b": 1.0, "c": 0.62}, "frequency_below_which_heat_is_carried_in_100_nm_grains_cm-1": {"50%": 53, "90%": 139}, "percent_of_heat_by_the_lowest_three_branches_in_100_nm_grains": 67, "lattice_thermal_diffusivity_mm2_per_s": 0.74, "isochoric_heat_capacity_MJ_per_m3_K": 1.29, "heat_carriers": {"median_free_path_nm": 6.9, "median_speed_km_per_s": 1.8, "median_lifetime_ps": 3.3, "percent_of_heat_capacity_that_carries_half_the_heat": 2.8}, "frequency_below_which_heat_is_carried_cm-1": {"50%": 50, "90%": 123}, "percent_of_heat_by_frequency_cm-1": {"0 to 20": 14, "20 to 40": 22, "40 to 60": 31, "60 to 80": 13, "80 to 100": 5, "100 to 120": 3, "120 to 140": 3, "140 to 160": 2, "160 to 180": 1, "180 to 200": 1, "over 200": 4}, "percent_of_heat_by_branch": {"1": 29, "2": 22, "3": 20, "4": 4, "5": 2, "6": 2, "7 to 24": 21}, "modes_that_carry_the_most_heat": [{"branch": 2, "at": "q = (1/9, 0, −1/9)", "equivalent_wavevectors": 2, "frequency_cm-1": 13, "speed_km_per_s": 2.2, "lifetime_ps": 100, "percent_of_heat": 2.9}, {"branch": 1, "at": "q = (0, 1/17, 1/9)", "equivalent_wavevectors": 4, "frequency_cm-1": 14, "speed_km_per_s": 2.1, "lifetime_ps": 55, "percent_of_heat": 2.2}, {"branch": 3, "at": "q = (1/9, 0, 0)", "equivalent_wavevectors": 2, "frequency_cm-1": 20, "speed_km_per_s": 3.9, "lifetime_ps": 20, "percent_of_heat": 1.7}, {"branch": 1, "at": "q = (1/9, 0, −1/9)", "equivalent_wavevectors": 2, "frequency_cm-1": 12, "speed_km_per_s": 2.0, "lifetime_ps": 64, "percent_of_heat": 1.5}, {"branch": 1, "at": "q = (0, 1/17, 0)", "equivalent_wavevectors": 2, "frequency_cm-1": 10, "speed_km_per_s": 2.2, "lifetime_ps": 49, "percent_of_heat": 1.2}, {"branch": 3, "at": "q = (0, 0, 1/9)", "equivalent_wavevectors": 2, "frequency_cm-1": 17, "speed_km_per_s": 3.4, "lifetime_ps": 14, "percent_of_heat": 0.9}, {"branch": 1, "at": "q = (1/9, 1/17, 1/9)", "equivalent_wavevectors": 4, "frequency_cm-1": 19, "speed_km_per_s": 1.9, "lifetime_ps": 31, "percent_of_heat": 0.9}, {"branch": 2, "at": "q = (1/9, 2/17, 1/9)", "equivalent_wavevectors": 4, "frequency_cm-1": 26, "speed_km_per_s": 2.0, "lifetime_ps": 30, "percent_of_heat": 0.9}], "heat_capacity_weighted_anharmonic_linewidth_percent_of_frequency": 5.0, "that_linewidth_without_four_phonon_scattering_percent": 2.7, "cubic_forces_at_classical_thermal_displacements_percent_of_harmonic": 27, "four_phonon_percent_of_heat_carrying_phonons_scattering": 27, "tunnelling_percent_of_conductivity": 16}, "ground_state": {"method": "r²SCAN+rVV10", "program": "dft", "energy_above_hull_meV_per_atom": 1, "magnetic_order": "none"}, "notes_on_the_results": {"notes": ["The direction of the lowest principal value lies 5° from the normal to a and b.", "The conductivity would be 48% higher without four-phonon scattering, and 1% lower in the relaxation-time approximation.", "Our own correction for the longest sound waves, which phono3py's mesh samples poorly, gives 6% of the conductivity.", "The grains' walls are taken to scatter every phonon. The conductivity in grains includes 0.16 W/(m K) of tunnelling, which was calculated again with the walls' scattering added to the modes' widths. The values by axis within one grain include tunnelling.", "Tunnelling isn't calculated again for the mean values without four-phonon scattering and with one isotope of each element, but is held at 0.16 W/(m K).", "By the fitted force constants, the lowest optical mode at Γ is 58 cm⁻¹, with 43% of its kinetic energy on Br (29% on Br1 and 15% on Br2), 40% on Sr (22% on Sr1 and 18% on Sr2) and 12% on As; and the lowest mode of the waves that double the cell, at q = (1/2, 0, 1/2), is 40 cm⁻¹, with 48% of its kinetic energy on Sr (42% on Sr2), 29% on Br (29% on Br2) and 23% on As. Under 40 cm⁻¹ the fit can be off by tens of cm⁻¹, and can hide a weak instability. A mode can be low because its atoms are heavy, so these shares needn't show which atom is held most loosely.", "At 600 K its phonons are strongly damped. Heat then also shifts their frequencies, which is left out, and can change the value by a third or more.", "A separate calculation of its harmonic spectrum, by frozen waves, found no imaginary mode at its own wavevectors."]}, "run_times": {"this_property": ["Drawing of randomly displaced supercells: 2 s on 4 vCPUs (AMD EPYC).", "r²SCAN+rVV10 single point, 142 runs: from 4 s (24 atoms, 12 k-points) to 49 s (40 atoms, 8 k-points) on 16 vCPUs, summing to 18 min.", "r²SCAN+rVV10 single point, 40 runs: from 8 s (24 atoms, 8 k-points) to 11 s (32 atoms, 4 k-points) on 4 vCPUs (AMD EPYC), summing to 6.3 min.", "r²SCAN DFPT permittivity and Born charges with their ground state (8 atoms, 54 k-points, further k-points of its own for the field's response): 22 s on 16 vCPUs (AMD EPYC).", "phono3py and FourPhonon, phonon Boltzmann transport with three-phonon scattering and randomly sampled four-phonon processes, after a fit of force constants to given forces (8 atoms, 1,377 three-phonon q-points): 4.8 min on 16 vCPUs (AMD EPYC).", "Together these used 6.7 vCPU-hours."]}}